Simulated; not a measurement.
{"formula": "AgGaS2", "space_group": "I-42d", "property": "point defect", "of": {"defect": "S vacancy"}, "method": {"name": "HSE06 supercell at one k-point, with the atoms held where r²SCAN left them after a search in PBEsol, and corrected for its size", "program": "VASP 6.6.1, with our DFT code for the band gap and the permittivities, and pydefect 0.10.1 for the correction", "known_error": "Seven anion vacancies' levels were 0.5 eV from measured ones on average."}, "notes": ["Charges from +2 to −2 were calculated, in a supercell of 48 atoms whose images lie 10.5 Å apart. There, at one mean-value k-point, away from Γ, VASP relaxed 13 defect structures with PBEsol, and then, with r²SCAN, the best at each charge that the defect held. A relaxation stops, often at its first step in the second functional, once it is predicted to gain under 4 meV more in the first or 8 meV in the second, and that gain is counted. One that runs out of steps may have up to 50 meV left. The size correction (after Kumagai and Oba) uses a static permittivity of 9.0 to 9.1 by axis.", "VASP then ran HSE06 on six of the defect's structures and on the perfect cell, with the atoms held. Those are the states that were stable in r²SCAN or might become so, and the hybrid hasn't tested any other charge. The valence-band top is the perfect cell's highest level, moved by r²SCAN's step from its k-point to the true top, and the gap of 2.2 eV is HSE06's by our DFT code.", "Only the nearest neighbours are listed, so longer bonds may be left out.", "The remaining notes are on the crystal's structure and ground state.", "r²SCAN puts Cu's and Ag's filled d levels too high, so such a compound's gap is typically 0.6 to 1.1 eV too narrow, and can close."], "values": {"host_band_gap_eV": 2.25, "stable_charges": [2, 0, -1], "transition_levels": [{"charges": "+2/0", "above_valence_band_eV": 0.86, "below_conduction_band_eV": 1.39}, {"charges": "0/-1", "above_valence_band_eV": 1.82, "below_conduction_band_eV": 0.43}]}, "structure": {"cell": {"a": 5.756, "c": 10.391}, "sites": [["Ag", "4a", 0, 0, 0], ["Ga", "4b", 0, 0, 0.5], ["S", "8d", 0.2893, 0.25, 0.125]], "relaxed_in": "r²SCAN", "starting_structure": "a measured one from the Crystallography Open Database"}, "ground_state": {"method": "r²SCAN", "program": "our DFT code", "energy_above_hull_meV_per_atom": 0, "magnetic_order": "none"}, "notes_on_the_results": {"notes": ["As the Fermi level rises through the gap, the defect's charge goes from +2 to 0, then −1. (+2/0) lies 0.86 eV above the valence-band top and 1.39 eV below the conduction-band bottom. It takes more than one electron at once (negative U), and there the charge +1 lies 0.49 eV higher. (0/−1) lies 1.82 eV above the valence-band top and 0.43 eV below the conduction-band bottom.", "Counting from the valence-band top, the study from r²SCAN's energies, in the same gap, has (+2/0) at 0.68 eV; (0/−1) at 1.73 eV; (−1/−2) at 2.19 eV.", "At a charge of +2, its 2 nearest Ga (at first 2.29 Å away) move about 0.8 Å outwards, and its 2 nearest Ag (at first 2.56 Å away) move about 0.6 Å outwards. At a charge of 0, one Ag atom nearby moves 1.2 Å towards the site, and then has 2 S at 2.65 to 2.88 Å, 1 Ag at 2.69 Å and 2 Ga at 2.81 to 2.87 Å, while one other Ag atom moves 1.1 Å towards the site. At a charge of −1, with one unpaired electron and 44% of the atoms' spin on two Ga, one Ag atom nearby moves 1.2 Å towards the site, and then has 2 S at 2.66 to 2.84 Å, 1 Ag at 2.71 Å and 2 Ga at 2.73 to 2.82 Å, while one other Ag atom moves 1.2 Å towards the site."]}, "run_times": {"this_property": ["Our DFT code, r²SCAN single point (8 atoms, 75 k-points): 6 s on 4 vCPUs (AMD EPYC).", "Our DFT code, HSE06 single point with band energies (8 atoms, 75 k-points, bands at 1 k-point): 32 s on 16 vCPUs (AMD EPYC).", "Our DFT code, r²SCAN single point with band energies (8 atoms, 5×5×5 k-mesh, bands at 4 k-points): 8 s on 4 vCPUs (AMD EPYC).", "Our DFT code, r²SCAN DFPT Γ-point phonons, permittivity and Born charges with their ground state (8 atoms, 5×5×5 k-mesh, further k-points of its own for the field's response): 34 s on 16 vCPUs (AMD EPYC).", "pydefect, finite-size charge corrections, 25 runs: 2 to 5 s each on 4 vCPUs, summing to 66 s.", "Its runs, timed or not, include those on the perfect crystal, and the semilocal search for the defect's structures."]}}